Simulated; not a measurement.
{"formula": "PdSO4", "space_group": "P4_2/m", "property": "elastic stiffness", "method": {"name": "r²SCAN, from the stresses under strains of about 1% with the atoms relaxed, at 0 K", "program": "dft", "known_error": "In our tests of r²SCAN on semiconductors and insulators without moments, the bulk modulus was typically 6% from the measured one (167 crystals), and the shear modulus 4%, mostly too high (57)."}, "notes": ["The constants are the independent ones, in Voigt's notation, with x along a and y in the plane of a and b.", "The first three moduli are a polycrystal's, as Hill's means of Reuss's and Voigt's bounds, and they give the sound speeds and the Debye temperature. The hydrostatic bulk modulus is a single crystal's, in the limit of zero pressure. The minimum conductivity is Cahill's estimate of what vibrations alone would carry in the same solid fully disordered, at high temperature, and isn't the crystal's.", "An elastically stable crystal can still have unstable vibrations.", "The remaining notes are on the crystal's structure and ground state.", "In our tests on compounds of Rh, Ir, Pd, Pt or Au with oxygen or a halogen, the gap in r²SCAN was typically 30 to 50% narrower than HSE06's, which may itself be too wide."], "caution": "Some of these results are doubtful; see the notes after them.", "values": {"bulk_modulus_GPa": 33.8, "shear_modulus_GPa": 16.0, "young_modulus_GPa": 41.5, "poisson_ratio": 0.3, "elastically_stable": true, "elastic_constants_GPa": {"C11": 52.6, "C12": -2.0, "C13": 29.8, "C33": 161, "C44": 10.2, "C66": 9.7, "C16": 7.6}, "density_g_per_cm3": 4.09, "hydrostatic_bulk_modulus_GPa": 25.2, "bulk_modulus_bounds_GPa": [25.2, 42.4], "shear_modulus_bounds_GPa": [12.1, 19.9], "universal_anisotropy_index": 3.9, "bulk_over_shear_modulus": 2.11, "young_moduli_along_x_y_z_GPa": [41.1, 41.1, 126], "linear_compressibilities_along_x_y_z_per_TPa": [20.6, 20.6, -1.41], "longitudinal_sound_speed_km_per_s": 3.67, "transverse_sound_speed_km_per_s": 1.98, "mean_sound_speed_km_per_s": 2.21, "debye_temperature_K": 275, "minimum_lattice_thermal_conductivity_W_per_m_K": 0.74}, "structure": {"cell": {"a": 4.302, "c": 8.877}, "sites": [["Pd", "2c", 0, 0.5, 0], ["S", "2e", 0, 0, 0.25], ["O", "8k", 0.1872, 0.217, 0.1569]], "relaxed_in": "r²SCAN", "starting_structure": "a calculated one from the Open Quantum Materials Database"}, "ground_state": {"method": "r²SCAN", "program": "dft", "energy_above_hull_meV_per_atom": 0, "magnetic_order": "none"}, "notes_on_the_results": {"notes": ["The crystal is so anisotropic that its polycrystal's moduli are only a rough guide."]}, "run_times": {"this_property": ["r²SCAN relaxation in a fixed cell for the elastic constants, 5 runs (12 atoms, 128 k-points): from 6 s (1 step) to 17 s (5 steps) on 16 vCPUs (AMD EPYC), summing to 63 s."]}}